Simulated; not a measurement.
{"formula": "C26H24N2NiO2S4", "space_group": "P-1", "property": "spin–orbit splittings at the band edges", "method": {"name": "r²SCAN with spin–orbit coupling", "program": "dft", "known_error": "In our tests on 11 semiconductors with no atom heavier than tellurium, r²SCAN's split-off energies were typically 5% under the measured ones (in Carrier and Wei, arXiv:cond-mat/0403409), while its gaps are usually too narrow, and its spin splittings have had only one test against measurement (Sakano et al., arXiv:1205.3005)."}, "notes": ["The bands, and so the gap, were made self-consistent with spin–orbit coupling, with no atom moved.", "The crystal has an inversion, which with time reversal keeps every level twofold, so no band's spins are split.", "Coordinates of k are in the reciprocal axes of the conventional cell."], "caution": "The crystal's structure or ground state is in some doubt; see the notes after the results.", "values": {"r²SCAN_gap_without_the_coupling_eV": 1.81, "r²SCAN_gap_with_the_coupling_eV": 1.8, "valence_top_at": "near k = (0, 0.5, 0.25)", "conduction_bottom_at": "near k = (0.25, −0.35, 0.23)", "valence_spin_splitting_meV": 0, "valence_spin_splitting_coefficient_α_eV_Å": 0, "conduction_spin_splitting_meV": 0, "conduction_spin_splitting_coefficient_α_eV_Å": 0}, "structure": {"cell": {"a": 6.106, "b": 6.628, "c": 15.101, "alpha": 79.1, "beta": 84.43, "gamma": 86.52}, "sites": [["N", "2i", 0.4552, 0.7724, 0.1432], ["H", "2i", 0.0259, 0.7266, 0.3415], ["H", "2i", 0.0748, 0.6508, 0.506], ["H", "2i", 0.1046, 0.5138, 0.8267], ["H", "2i", 0.1574, 0.7722, 0.6621], ["H", "2i", 0.1473, 0.8718, 0.1931], ["H", "2i", 0.2595, 0.167, 0.394], ["H", "2i", 0.259, 0.6279, 0.0694], ["H", "2i", 0.2549, 0.175, 0.5515], ["H", "2i", 0.305, 0.0972, 0.7151], ["H", "2i", 0.3554, 0.0498, 0.1813], ["H", "2i", 0.4342, 0.6984, 0.5594], ["H", "2i", 0.5057, 0.4898, 0.1004], ["Ni", "1a", 0, 0, 0], ["C", "2i", 0.0068, 0.7076, 0.6958], ["C", "2i", 0.0201, 0.4259, 0.2184], ["C", "2i", 0.183, 0.749, 0.3653], ["C", "2i", 0.2103, 0.7068, 0.4574], ["C", "2i", 0.1968, 0.2595, 0.3345], ["C", "2i", 0.2384, 0.464, 0.2024], ["C", "2i", 0.3192, 0.8877, 0.2039], ["C", "2i", 0.3563, 0.8211, 0.3026], ["C", "2i", 0.3668, 0.5834, 0.1243], ["C", "2i", 0.3658, 0.1506, 0.9046], ["C", "2i", 0.412, 0.7348, 0.4877], ["C", "2i", 0.413, 0.197, 0.5746], ["C", "2i", 0.4402, 0.1547, 0.6666], ["O", "2i", 0.3493, 0.3605, 0.2732], ["S", "2i", 0.2129, 0.2589, 0.9868], ["S", "2i", 0.2468, 0.9285, 0.8942]], "relaxed_in": "r²SCAN+rVV10", "starting_structure": "a measured one from the Crystallography Open Database"}, "ground_state": {"method": "r²SCAN+rVV10", "program": "dft", "energy_above_hull_meV_per_atom": 216, "magnetic_order": "none"}, "notes_on_the_results": {"notes": ["Without the coupling, neither edge is a threefold level that lies clear of the other bands, so no split-off energy is given.", "The remaining notes are on the crystal's structure and ground state.", "The crystal's relaxation moved far from the starting structure.", "Its volume ends 9% smaller than in the measured structure from which it began. The calculation leaves out thermal and zero-point expansion.", "In our tests on crystals of molecules, so narrow a gap in r²SCAN+rVV10 was typically 40 to 50% narrower than HSE06's."]}, "run_times": {"this_property": ["r²SCAN single point, 2 runs (59 atoms): 11 s (72 k-points) and 14 s (18 k-points) on 16 vCPUs.", "r²SCAN single point with band energies, 3 runs (59 atoms, 18 k-points): from 9 s (bands at 30 k-points) to 14 s (bands at 83 k-points) on 16 vCPUs (AMD EPYC), summing to 33 s.", "r²SCAN+SOC single point with band energies (59 atoms, 18 k-points, with a search for the band edges over many further k-points): 40 s on 16 vCPUs (Intel Xeon).", "Together these used 26 vCPU-minutes."]}}